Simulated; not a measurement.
{"formula": "BaPt3Al2", "space_group": "P6/mmm", "property": "Bader charges", "method": {"name": "r²SCAN, with Bader's analysis of the density", "program": "our DFT code", "known_error": "In our tests on over 100 crystals, our DFT code's and VASP's mean charges of an element differed by 0.01 e in the median, and by about 0.3 e at most, in perchlorates, where our DFT code's match a calculation with all the electrons."}, "notes": ["A Bader charge is not an oxidation state: in a salt it's usually smaller, and in an alloy it also counts how the atoms share the space.", "Our own script averages the atoms' charges, and gives any maximum of the density on a bond between two like atoms of a non-metal or metalloid to those atoms.", "Electrons between the atoms, as in an electride, count as an atom's unless the density has a maximum there.", "The values leave out spin–orbit coupling."], "structure": {"cell": {"a": 5.807, "c": 3.906}, "sites": [["Ba", "1a", 0, 0, 0], ["Pt", "3g", 0.5, 0, 0.5], ["Al", "2c", "1/3", "2/3", 0]], "relaxed_in": "r²SCAN", "starting_structure": "a calculated one from the Alexandria database"}, "values": {"mean_charges_e": {"Ba": 1.29, "Pt": -1.72, "Al": 1.93}, "mean_basin_volumes_Å3": {"Ba": 23.2, "Pt": 25.9, "Al": 6.5}}, "ground_state": {"method": "r²SCAN", "program": "our DFT code", "energy_above_hull_meV_per_atom": 5, "magnetic_order": "none"}, "run_times": {"this_property": ["Our DFT code, r²SCAN single point with Bader charges (6 atoms, 1,053 k-points): 17 s on 4 vCPUs (AMD EPYC)."]}}